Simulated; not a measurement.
{"formula": "NiPt3", "space_group": "Pmmm", "property": "electric field gradients and quadrupole couplings", "method": {"name": "r²SCAN", "program": "our DFT code", "known_error": "These runs use our DFT code's usual PAW data, as the ground state did."}, "notes": ["The gradients are for atoms at rest. Vzz is the tensor's principal value of largest size. A coupling is the size of eQVzz/h, for the isotope's tabulated quadrupole moment Q (Stone, IAEA, INDC(NDS)-0833, 2021). A site's number counts its element's sites in the structure's order.", "Spin–orbit coupling is left out, which can move the gradients at and beside Pt. In our tests it moved some heavy elements' by next to nothing, and Bi's in Bi₂Se₃ by over half.", "The gradients are those of the magnetic state, whose order, uneven filling of the orbitals or slight distortion can give a site a gradient or an asymmetry that the structure's symmetry forbids. Where it makes a site's atoms differ, the largest is given. An NQR line leaves out the hyperfine field of that order, which would split it.", "The remaining notes are on the crystal's structure and ground state.", "r²SCAN can give a metal moments that are too large, or that the real one lacks, and can choose the wrong order."], "caution": "Some of these results are doubtful; see the notes after them.", "values": {"sites": {"Ni": {"Vzz_1e21_V_per_m2": 4.61, "asymmetry": 0.15, "isotope": "61Ni", "quadrupole_coupling_size_MHz": 18.0, "highest_NQR_line_MHz": 9.05}, "Pt1": {"Vzz_1e21_V_per_m2": -0.7, "asymmetry": 0.68, "Vzz_axis": "along c (towards a neighbouring Ni)"}, "Pt2": {"Vzz_1e21_V_per_m2": -0.15, "asymmetry": 0.76, "Vzz_axis": "along b"}}}, "structure": {"cell": {"a": 2.739, "b": 3.799, "c": 5.514}, "sites": [["Ni", "1a", 0, 0, 0], ["Pt", "1c", 0, 0, 0.5], ["Pt", "2t", 0.5, 0.5, 0.239]], "relaxed_in": "r²SCAN", "starting_structure": "a calculated one from the Alexandria database"}, "ground_state": {"method": "r²SCAN", "program": "our DFT code", "energy_above_hull_meV_per_atom": 47, "magnetic_order": "ferromagnetic"}, "notes_on_the_results": {"notes": ["At Pt1, a coarser mesh of k-points changes the gradient by 7%.", "At Pt2, a coarser mesh of k-points changes the gradient by 19%.", "By Löwdin's projections in our DFT code, Pt1's d orbitals hold 8.98 electrons, and dxy + dx²−y² − (dxz + dyz)/2 − dz² is −0.08, with z along the axis of Vzz; Pt2's d orbitals hold 8.98 electrons, and dxy + dx²−y² − (dxz + dyz)/2 − dz² is −0.07, with z along the axis of Vzz. These counts move charge from anions to cations, so they compare only between sites with like neighbours, and to about 0.03 electron. A positive imbalance makes Vzz more positive, but uneven p orbitals, which aren't counted, often outweigh it.", "The gradient at Pt1 and Pt2 is what is left of large parts that cancel.", "The gradient at Ni is less sure than the known error says. In our repeats of gradients over 0.3 × 10²¹ V/m² that passed our other checks, our DFT code's and VASP's sizes differed by over a quarter at 17 of 48 sites of Ni, against 4% of the sites of most other elements.", "At Ni, a coarser mesh of k-points may change the gradient by up to a quarter, or by 0.04 × 10²¹ V/m² where it is small.", "We haven't compared a gradient at Pt1 and Pt2 with measurement, so the known error doesn't cover it.", "The remaining notes are on the crystal's structure and ground state.", "Another structure of this formula, one built by analogy with a form of CoPt₃, in space group R-3m, lies 43 meV per atom below the crystal."]}, "run_times": {"this_property": ["Our DFT code, r²SCAN single point with electric field gradients (4 atoms, 17,052 k-points, spin-polarised): 82 s on 16 vCPUs (Intel Xeon).", "Our DFT code, r²SCAN single point with electric field gradients on a coarser k-mesh as a check (4 atoms, 6,776 k-points, spin-polarised): 67 s on 16 vCPUs (Intel Xeon).", "Our DFT code, r²SCAN single point (4 atoms, 3,456 k-points, spin-polarised): 41 s on 16 vCPUs (AMD EPYC).", "Together these used 51 vCPU-minutes."]}}